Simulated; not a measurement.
{"formula": "AgCu2PS4", "space_group": "I-42m", "property": "point defect", "of": {"defect": "Cl on S's site"}, "method": {"name": "r²SCAN supercell at one k-point, searched from several starting structures in PBEsol, corrected for its size, and set against HSE06's band edges", "program": "VASP 6.6.1, with our DFT code for the band edges and the permittivity, and pydefect 0.10.1 for the correction"}, "notes": ["Charges from +1 to −1 were calculated, in a supercell of 48 atoms whose images lie 10.0 Å apart. There, at one mean-value k-point, away from Γ, VASP relaxed 13 defect structures with PBEsol, and then, with r²SCAN, the best at each charge that the defect held. A relaxation stops, often at its first step in the second functional, once it is predicted to gain under 4 meV more in the first or 8 meV in the second, and that gain is counted. One that runs out of steps may have up to 50 meV left. The size correction (after Kumagai and Oba) uses a static permittivity of 9.8 to 10.0 by axis.", "Cl₂ is taken as no richer than at 1000 K and 1 bar, and all else is at 0 K.", "The remaining notes are on the crystal's structure and ground state.", "r²SCAN puts Cu's and Ag's filled d levels too high, so such a compound's gap is typically 0.6 to 1.1 eV too narrow, and can close."], "caution": "Some of these results are doubtful; see the notes after them.", "values": {"host_band_gap_eV": 2.53, "stable_charges": [1, 0, -1], "transition_levels": [{"charges": "+1/0", "above_valence_band_eV": 1.09, "below_conduction_band_eV": 1.44}, {"charges": "0/-1", "above_valence_band_eV": 1.3, "below_conduction_band_eV": 1.23}], "formation_energy_with_fermi_level_at_valence_band_top_eV": {"+1": 0.27, "0": 1.36, "-1": 2.66}, "formation_energy_with_fermi_level_in_mid_gap_eV": 1.36, "growth_for_these_energies": {"favours_the_defect": "most", "chemical_potentials_from_elements_at_0_K_eV": {"Cl": -1.2, "S": -0.38}, "in_equilibrium_with": ["solid Ag₃PS₄ from the Materials Project", "solid Ag₂PS₃ from the Materials Project", "solid Ag₅PS₄Cl₂ from the Materials Project"]}, "unpaired_electrons": {"+1": 0, "0": 1, "-1": 0}, "capture_of_a_carrier": {"charge_before": -1, "captures": "hole", "zero_phonon_line_eV": 1.31, "relaxation_energy_eV": 0.25, "mean_phonon_energy_meV": 24, "huang_rhys_factor": null, "classical_barrier_to_nonradiative_capture_eV": 1.13, "emission_peak_if_radiative_eV": 1.06, "emission_width_at_300_K_eV": 0.28}}, "structure": {"cell": {"a": 5.503, "c": 9.73}, "sites": [["Ag", "2a", 0, 0, 0], ["Cu", "4d", 0, 0.5, 0.25], ["P", "2b", 0, 0, 0.5], ["S", "8i", 0.2139, 0.2139, 0.3722]], "relaxed_in": "r²SCAN", "starting_structure": "a calculated one from the Alexandria database"}, "ground_state": {"method": "r²SCAN", "program": "our DFT code", "energy_above_hull_meV_per_atom": 0, "magnetic_order": "none"}, "notes_on_the_results": {"notes": ["Aligned by the mean electrostatic potential, HSE06's valence-band top lies 0.70 eV below r²SCAN's, and its conduction-band bottom 0.19 eV above r²SCAN's, whose gap is 1.64 eV with the supercell's settings. Unless it is said below, a deep level stays put while those edges move, so its depth changes by that edge's shift.", "At a charge of +1, it has 1 P at 2.09 Å, where S had 1 P at 2.08 Å, 2 Cu at 2.30 Å and 1 Ag at 2.55 Å (of which 1 Ag is now 3.09 Å away and 2 Cu are now 3.01 to 3.09 Å away), and 2 Cu atoms have moved 0.6 to 0.7 Å away from the defect's site. At a charge of 0, with one unpaired electron and 36% of the atoms' spin on one P and one Cl, it has 2 Cu at 2.39 Å, 1 Ag at 2.60 Å and 1 P at 2.84 Å, where S had 1 P at 2.08 Å, 2 Cu at 2.30 Å and 1 Ag at 2.55 Å, and lies 0.6 Å off the site. At a charge of −1, it has 2 Cu at 2.36 Å and 1 Ag at 2.53 Å, where S had 1 P at 2.08 Å, 2 Cu at 2.30 Å and 1 Ag at 2.55 Å (of which 1 P is now 3.58 Å away), and one P atom has moved 1.3 Å away from the defect's site.", "At a charge of −1 the defect can capture a hole from the valence-band top, which frees 1.31 eV. The atoms then move, by 9.4 amu^½ Å in mass-weighted distance, and give 0.25 eV to phonons, so the emission peaks at 1.06 eV. Of that relaxation, 0.03 eV is the correction for the cell's size, mostly for the ions' polarisation beyond it. The motion and its forces are only those within the cell. By the forces that set off that motion, the phonons' mean energy is 24 meV, and so the Huang–Rhys factor is 10. That makes the band 0.18 eV wide at half its height in the cold, and 0.28 eV at 300 K. The two states' parabolas cross 1.1 eV up, which is the classical barrier to capture without light. Any error in HSE06's gap passes into these energies. Stiff modes rule the phonons' mean energy, and far softer ones the atoms' motion, so that Huang–Rhys factor can't be trusted. In our tests in GaN, this method's emission peaks were 0.15 to 0.9 eV too low.", "The charge 0 is stable by only 0.11 eV, which is within this method's error, so it may not be stable at all. Only the nearest neighbours are listed, so longer bonds may be left out. HSE06 often makes so wide a gap too narrow, by a few tenths of an eV or, in the widest, by over 2 eV, so levels may lie further from one edge or both than is given, and one just inside the true gap may be missed. The edges' error also passes into the formation energies of charged states, and of those with a shallow or localised carrier.", "Another form of this crystal is 2 meV per atom lower, so this one may be unstable to a distortion that this supercell can't hold."], "on_the_method": {"known_error": "Twenty donors' levels were 0.15 eV from measured ones on average, but the seven deeper than 0.1 eV were 0.4 off and the worst 1.4; formation energies were 0.5 eV off for Schottky and Frenkel pairs, nearly all in halides, and a like calculation of neutral oxygen vacancies was 0.8 eV off."}}, "run_times": {"this_property": ["Our DFT code, r²SCAN single point (8 atoms, 75 k-points): 4 s on 4 vCPUs (AMD EPYC).", "Our DFT code, HSE06 single point with band energies (8 atoms, 75 k-points, bands at 3 k-points): 39 s on 16 vCPUs (AMD EPYC).", "Our DFT code, r²SCAN single point with band energies (8 atoms, 147 k-points, bands at 4 k-points): 10 s on 4 vCPUs (AMD EPYC).", "Our DFT code, r²SCAN DFPT Γ-point phonons, permittivity and Born charges with their ground state (8 atoms, 5×5×5 k-mesh, further k-points of its own for the field's response): 34 s on 16 vCPUs (AMD EPYC).", "pydefect, finite-size charge corrections, 17 runs: 2 to 4 s each on 4 vCPUs (AMD EPYC), summing to 46 s.", "Its runs, timed or not, include those on the perfect crystal, and any on an element, but not those behind its hull of competing phases."]}}